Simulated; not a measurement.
{"formula": "Gd2Ti2O7", "space_group": "Cmc2_1", "property": "surface energy and band edges", "of": {"face": "(0 0 1)", "terminations": ["half a plane of O, with O at 0.15 Å, O at 0.85 Å, O at 0.97 Å and Ti at 1.15 Å beneath it as cut", "half a plane of O, with O at 0.17 Å and O at 0.74 Å beneath it as cut"]}, "method": {"name": "r²SCAN on a slab", "program": "dft"}, "notes": ["The cut leaves half of one plane on each side, and a face that ends in a whole plane can have very different values.", "The cut breaks 15.9 Gd–O (2.34 to 2.63 Å) and 7.4 Ti–O (1.79 to 2.49 Å) bonds per nm², for the two new faces together.", "The slab's two sides differ, so its energy and stress are their means, and any pair of numbers is in the order of the terminations.", "The slab is bare and stoichiometric. A learned potential (PET-OMat, with Tb for Gd) chose its cut.", "The remaining notes are on the crystal's structure and ground state.", "In a wide-gap oxide of Ti, V, Nb, Ta, Mo or W, the gap in r²SCAN is typically 0 to 15% below the measured edge of absorption, by our tests.", "r²SCAN can choose the wrong magnetic order, or give one to a crystal that really has none."], "caution": "Some of these results are doubtful; see the notes after them.", "values": {"mean_surface_energy_J_per_m2": null, "ionisation_energy_eV": null, "electron_affinity_eV": null}, "structure": {"cell": {"a": 3.755, "b": 25.129, "c": 5.617}, "sites": [["Gd", "4a", 0, 0.0476, 0], ["Gd", "4a", 0, 0.2049, 0.4392], ["Ti", "4a", 0, 0.3374, 0.495], ["Ti", "4a", 0, 0.4346, 0.0245], ["O", "4a", 0, 0.0474, 0.5781], ["O", "4a", 0, 0.149, 0.0568], ["O", "4a", 0, 0.2776, 0.7018], ["O", "4a", 0, 0.2983, 0.2292], ["O", "4a", 0, 0.3731, 0.8814], ["O", "4a", 0, 0.4107, 0.3606], ["O", "4a", 0, 0.4814, 0.7585]], "relaxed_in": "r²SCAN", "starting_structure": "a guess, made by putting other elements into another crystal's structure, and relaxing or resizing it with learned potentials", "slab": {"atoms": 132, "thickness_A": 16.9, "surface_cell": {"a": 7.51, "b": 12.7, "gamma": 98.5}}}, "ground_state": {"method": "r²SCAN", "program": "dft", "energy_above_hull_meV_per_atom": 30, "magnetic_order": "ferrimagnetic", "kind_of_order_is_decided_in_this_method": false}, "notes_on_the_results": {"notes": ["As cut, the slab has an electric field inside, from a polar cut or from charge that passes between its sides, and it wasn't relaxed. Another termination of this face needn't have one. Such a field tilts a slab's levels, and makes its energy depend on its thickness. So its figures are unreliable, and none is given as a value.", "The remaining notes are on the crystal's structure and ground state.", "The crystal lies 30 meV per atom above another structure of this formula, one from the Materials Project in space group Fd-3m.", "The magnetic order is undecided, since the lowest states are too close to rank with confidence.", "The gap depends on the order: in r²SCAN and on the same k-points, another state, with opposed spins and no net moment, has a gap that is 0.11 eV wider."], "on_the_method": {"known_error": "None applies, since it gives no value."}}, "run_times": {"this_property": ["The learned potential PET-OMat, first guess at the structure, which DFT may not use (22 atoms): 13 s on 4 vCPUs (AMD EPYC).", "The learned potential PET-OMat, screening and relaxations of candidate slabs, 6 runs: from 10 s (at most 96 atoms) to 7.8 min (at most 96 atoms, 13 faces) on 16 vCPUs, summing to 23 min.", "r²SCAN relaxation in a fixed cell, 6 runs (spin-polarised, cell with vacuum): from 25 s (22 atoms, 15 k-points, 7 steps) to 9.4 min (198 atoms, 3 k-points, 10 steps) on 16 vCPUs (AMD EPYC), summing to 23 min.", "r²SCAN single point, 13 runs (spin-polarised): from 17 s (22 atoms, 24 k-points, cell with vacuum) to 9.3 min (132 atoms, 6 k-points, cell with vacuum) on 16 vCPUs, summing to 29 min.", "r²SCAN single point (22 atoms, 12 k-points, spin-polarised, cell with vacuum): 39 s on 4 vCPUs (Intel Xeon).", "r²SCAN single point, 2 runs (spin-polarised): 3.0 min (44 atoms, 480 k-points) and 14 min (132 atoms, 40 k-points, cell with vacuum) on 32 vCPUs (AMD EPYC).", "r²SCAN single point with band energies, 3 runs (spin-polarised, cell with vacuum): from 97 s (44 atoms, 24 k-points, bands at 33 k-points) to 17 min (198 atoms, 4 k-points, bands at 14 k-points) on 16 vCPUs (AMD EPYC), summing to 25 min.", "r²SCAN single point with band energies (22 atoms, 36 k-points, bands at 1 k-point, spin-polarised): 28 s on 4 vCPUs (AMD EPYC).", "HSE06 single point with band energies (22 atoms, 36 k-points, bands at 4 k-points, spin-polarised): 61 s on 16 vCPUs (AMD EPYC).", "HSE06 single point, 2 runs (spin-polarised, cell with vacuum): 64 s (22 atoms, 12 k-points) and 2.9 min (66 atoms, 3 k-points) on 16 vCPUs (AMD EPYC).", "HSE06 single point (132 atoms, 3 k-points, spin-polarised, cell with vacuum): 14 min on 32 vCPUs (Intel Xeon).", "Together these used 44 vCPU-hours.", "These runs were for 4 cuts of its faces together."]}}